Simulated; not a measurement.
{"formula": "SrLa2Rh2", "space_group": "C2/m", "property": "relaxed structure and formation energy", "method": {"name": "r²SCAN", "program": "dft", "known_error": "On alloys and other crystals with few anions or none in our tests, it missed measured formation enthalpies by 0.05 eV per atom and volumes by 1.5% on average. Its competing phases and elements may have used any of our builds. Put on one zero, their energies agreed within 0.13 meV per atom in nine of ten, but about one magnetic run in fifty ended in another state."}, "notes": ["A learned potential took the relaxation's first steps, and DFT finished it. No distortion of lower symmetry was looked for, except any that an order of spins or orbitals brings, so the crystal may be unstable against one.", "The hull is built from a list of measured and predicted phases of these elements, in the same method. Most of those were relaxed by a learned potential and then loosely by DFT, which in a few left the potential's cell as it was.", "In our tests the cohesive energies of 22 transition metals missed by 0.4 eV per atom on average, and a compound carries its elements' errors in proportion.", "The states at the Fermi level are averaged over about 0.1 eV.", "A label such as La1 counts that element's sites, in the structure's order.", "The formation energy is relative to fcc Sr (ferromagnetic in r²SCAN, unlike the real metal; the moments lower that metal by about 8 meV per Sr atom), double hcp La and fcc Rh.", "Our list of phases has no other structure of this formula, so none was compared."], "structure": {"cell": {"a": 15.833, "b": 4.272, "c": 9.506, "beta": 104.59}, "sites": [["Sr", "4i", 0.0315, 0, 0.2952], ["La", "4i", 0.2988, 0, 0.3665], ["La", "4i", 0.3489, 0, 0.9828], ["Rh", "4i", 0.1708, 0, 0.8232], ["Rh", "4i", 0.3254, 0, 0.684]], "relaxed_in": "r²SCAN", "before_relaxation": {"source": "a calculated one from the Alexandria database", "space_group": "C2/m", "cell": {"a": 15.805, "b": 4.279, "c": 9.569, "beta": 104.62}, "sites": [["Sr", "4i", 0.0308, 0, 0.2972], ["La", "4i", 0.2993, 0, 0.3669], ["La", "4i", 0.3501, 0, 0.9828], ["Rh", "4i", 0.1707, 0, 0.8235], ["Rh", "4i", 0.3266, 0, 0.683]]}}, "values": {"formation_energy_eV_per_atom": -0.588, "energy_above_hull_meV_per_atom": 61, "cohesive_energy_eV_per_atom": 4.7, "band_gap_eV": 0.0, "states_at_fermi_level_per_eV_per_atom": 0.63, "unenhanced_sommerfeld_coefficient_mJ_per_K2_per_mol_of_atoms": 1.49, "density_g_per_cm3": 6.1, "volume_Å3_per_atom": 31.11, "magnetic_order": "none", "dimensions_of_bonding": 3, "is_polar": false, "nearest_neighbours_Å": {"La–Rh": 2.77, "Sr–Rh": 3.08}, "neighbours": {"Sr": "3 Rh (2 at 3.08 and 1 at 3.12 Å)", "La1": "5 Rh (2 at 2.86, 2 at 2.91 and 1 at 2.94 Å) and 3 La at 3.92 Å", "La2": "4 Rh (1 at 2.77, 1 at 2.84 and 2 at 2.89 Å) and 3 La (2 at 3.87 and 1 at 3.92 Å)", "Rh1": "5 La (1 at 2.84, 2 at 2.89 and 2 at 2.91 Å), 1 Rh at 3.06 Å and 1 Sr at 3.12 Å", "Rh2": "4 La (1 at 2.77, 2 at 2.86 and 1 at 2.94 Å), 1 Rh at 3.06 Å and 2 Sr at 3.08 Å"}, "lowest_mixture_of_other_formulas": [{"formula": "LaRh", "space_group": "P6_3/mmc", "share_of_atoms": 0.8, "formation_energy_eV_per_atom": -0.812, "structure_is_from": "Alexandria"}, {"formula": "Sr", "share_of_atoms": 0.2}], "energy_above_that_mixture_meV_per_atom": 61}, "notes_on_the_results": {"notes": ["No lower state came from starting with parallel spins."]}, "run_times": {"relaxation_and_ground_state": ["The learned potential PET-MAD, first guess at the structure, which DFT may not use (10 atoms): 10 s on 4 vCPUs (AMD EPYC).", "r²SCAN single point, 2 runs (10 atoms): 19 s (120 k-points, light settings) and 39 s (36 k-points, spin-polarised) on 4 vCPUs.", "r²SCAN single point, 3 runs (10 atoms): from 12 s (120 k-points, spin-polarised, light settings) to 16 s (288 k-points) on 16 vCPUs (AMD EPYC), summing to 42 s.", "r²SCAN relaxation (10 atoms, 144 k-points, 6 steps): 21 s on 16 vCPUs (AMD EPYC).", "r²SCAN single point with band energies (10 atoms, 144 k-points, bands at 229 k-points): 17 s on 16 vCPUs (AMD EPYC).", "Together these used 26 vCPU-minutes."]}}